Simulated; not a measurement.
{"formula": "Rb2BaUSe4", "space_group": "P2/m", "property": "effective masses", "method": {"name": "r²SCAN+rVV10 without spin–orbit coupling or phonons, as the bare bands' conductivity masses, averaged over each edge's carriers at 300 K", "program": "The DFT code and BoltzTraP2 26.3.1", "known_error": "We have no test on magnets or on f bands, whose masses depend strongly on the functional."}, "notes": ["A carrier's mass is the harmonic mean over directions.", "The distance to the next band is the least at one k-point, among the states within 0.1 eV of the edge.", "A density-of-states mass is that of one band with both spins which would hold as many carriers.", "The moments are held in their order, which a real crystal may have lost at 300 K. Another order, even of nearly the same energy, can halve or double a heavy mass.", "Values are capped at 50 mₑ. A heavier mass is only rough, and the interpolation's noise can make it far too light.", "In reality an actinide's 5f bands are much changed by spin–orbit coupling and by correlation, which are left out, so the figures for any edge that is made of them are only a rough guide.", "Coordinates of k are in the reciprocal axes of the conventional cell.", "The remaining notes are on the crystal's structure and ground state.", "A partly filled 5f shell has several states in r²SCAN, and a calculation can end in one that is up to 0.1 eV per atom above the lowest, with another gap and another ranking of the magnetic orders.", "The ground state's moments on uranium are the spins alone, without the orbital moments that spin–orbit coupling brings. The real moments on uranium, and their order, may be quite different, or they may vanish.", "r²SCAN puts the filled 5f levels of uranium too high and the empty ones too low, so the real gap may be much wider than r²SCAN's.", "r²SCAN+rVV10 can choose the wrong magnetic order, or give one to a crystal that really has none."], "caution": "Some of these results are doubtful; see the notes after them.", "values": {"electron_mass_mₑ": 2.9, "electron_masses_by_direction_mₑ": {"at 2° from a": 1.9, "along b": 2.0, "at 2° from the normal to the ab plane": "over 50"}, "electron_density_of_states_mass_mₑ": 2.4, "effective_density_of_conduction_states_at_300_K_per_cm3": 9.6e+19, "conduction_bottom_at": "zone-boundary point k = (0, 0.5, 0.5)", "distance_to_the_next_conduction_band_of_its_spin_eV": 0.21, "distance_to_the_conduction_bottom_of_the_other_spin_eV": 0.99, "hole_mass_mₑ": 2.2, "hole_masses_by_direction_mₑ": {"along b": 0.79, "at 8° from the normal to the bc plane": 15, "at 8° from c": "over 50"}, "hole_density_of_states_mass_mₑ": 2.5, "effective_density_of_valence_states_at_300_K_per_cm3": 1e+20, "valence_top_at": "Γ", "distance_to_the_next_valence_band_of_its_spin_eV": 0.29, "distance_to_the_valence_top_of_the_other_spin_eV": 0.94}, "structure": {"cell": {"a": 7.884, "b": 4.452, "c": 8.247, "beta": 108}, "sites": [["Rb", "1a", 0, 0, 0], ["Rb", "1e", 0.5, 0.5, 0], ["Ba", "1f", 0, 0.5, 0.5], ["U", "1g", 0.5, 0, 0.5], ["Se", "2m", 0.2759, 0, 0.706], ["Se", "2n", 0.2926, 0.5, 0.3002]], "relaxed_in": "r²SCAN+rVV10", "starting_structure": "a calculated one from the Alexandria database"}, "ground_state": {"method": "r²SCAN+rVV10", "program": "dft", "energy_above_hull_meV_per_atom": 11, "magnetic_order": "ferromagnetic", "kind_of_order_is_decided_in_this_method": false}, "notes_on_the_results": {"notes": ["Electrons, whose edge lies at the zone-boundary point k = (0, 0.5, 0.5): 1.89 mₑ at 2° from a, 1.98 along b and 83 at 2° from the normal to the ab plane, with a harmonic mean of 2.87. Their density-of-states mass, that of one band with both spins which would hold as many carriers as all their valleys do, is 2.44 mₑ. At the edge's own wavevector, the next band of its spin lies 0.33 eV higher. Among the states within 0.1 eV of the edge, that vertical distance falls to about 0.21 eV. The other spin's edge lies about 0.99 eV higher.", "Holes, whose edge lies at Γ: 0.79 mₑ along b, 15.3 at 8° from the normal to the bc plane and 59 at 8° from c, with a harmonic mean of 2.23. Their density-of-states mass, that of one band with both spins which would hold as many carriers as all their valleys do, is 2.52 mₑ. At the edge's own wavevector, the next band of its spin lies 0.38 eV lower. Among the states within 0.1 eV of the edge, that vertical distance falls to about 0.29 eV. The other spin's edge lies about 0.94 eV lower.", "The gap of these bands, 0.54 eV, is well under HSE06's, 2.24, so their edges may be other states than the real ones, or have other shapes.", "The remaining notes are on the crystal's structure and ground state.", "The magnetic order is undecided, since the lowest states are too close to rank with confidence."]}, "run_times": {"this_property": ["r²SCAN+rVV10 single point with band energies, 5 runs (8 atoms, 140 k-points, spin-polarised): from 23 s (bands at 63 k-points) to 52 s (bands at 320 k-points) on 16 vCPUs, summing to 3.2 min.", "BoltzTraP2, band interpolation and Boltzmann transport (8 atoms, 5 bands, 571 irreducible k-points): 5 s on 4 vCPUs (AMD EPYC).", "Together these used 51 vCPU-minutes."]}}